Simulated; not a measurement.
{"formula": "ZrSe2", "space_group": "P-3m1", "property": "the optical frequencies, with the atoms that move in each", "method": {"name": "lattice dynamics at Γ, starting from the crystal as relaxed in BLYP", "program": "our DFT code", "run_in": "BLYP", "as_run": ["Our DFT code calculated the vibrations at Γ by perturbation theory in BLYP, for the relaxed crystal."], "in_general": "The harmonic frequencies at the zone centre of the primitive cell are calculated in the ground state's own method and magnetic order, for a metal or an insulator. They leave out the longitudinal shift, anharmonicity and the rest of the zone, so they can't show that a crystal is stable. Against 15 or more crystals' measurements, r²SCAN's and HSE06's highest frequency was typically 2 or 3% off, more if soft. Our DFT code gives the force constants, or VASP the forces on displaced atoms, from which our own scripts take them. The scripts impose the crystal's symmetry and the acoustic sum rule, and find the modes."}, "notes": ["Our DFT code calculated the vibrations at Γ by perturbation theory in BLYP, for the relaxed crystal."], "caution": "Some of these results are doubtful; see the notes after them.", "structure": {"cell": {"a": 3.893, "c": 11.303}, "sites": [["Zr", "1a", 0, 0, 0], ["Se", "2d", "1/3", "2/3", 0.1387]], "relaxed_in": "BLYP", "starting_structure": "a calculated one from the Materials Project"}, "values": {"lowest_optical_vibration_at_Γ_in_cm⁻¹": 77, "highest_vibration_at_Γ_without_the_longitudinal_shift_in_cm⁻¹": 232}, "notes_on_the_results": {"notes": ["Optical vibrations at Γ in cm⁻¹, each with the element that has the largest share of its kinetic energy: 77 (×2, 63% Zr), 135 (×2, 100% Se), 177 (100% Se), 232 (63% Zr). In a polar crystal these are the transverse frequencies.", "Each element's frequency in cm⁻¹, if one of its atoms moved in every primitive cell, all in step, with the other atoms held, as a root mean square over sites and directions: Zr 118 and Se 124. That leaves out the forces between an atom and its own copies, the nearest 3.9 Å away, so an atom that moved alone could be far faster. The root mean square of all the frequencies at Γ, with the three acoustic ones as zero, is 122 cm⁻¹."], "on_the_method": {"caveats": ["Its layers, chains or molecules are all but unbound in this functional, so its volume probably depends on where the relaxation stopped."]}}, "run_times": {"this_calculation": ["Our DFT code, BLYP DFPT Γ-point phonons with their ground state (3 atoms, 192 k-points, cell with vacuum): 14 s on 4 vCPUs (AMD EPYC)."]}}